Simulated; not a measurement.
{"formula": "TiPd4", "space_group": "I4/m", "property": "relaxed structure and formation energy", "method": {"name": "r²SCAN", "program": "dft", "known_error": "On alloys and other crystals with few anions or none in our tests, it missed measured formation enthalpies by 0.05 eV per atom and volumes by 1.5% on average. Its competing phases and elements may have used any of our builds. Put on one zero, their energies agreed within 0.13 meV per atom in nine of ten, but about one magnetic run in fifty ended in another state."}, "notes": ["A learned potential took the relaxation's first steps, and DFT finished it. No distortion of lower symmetry was looked for, except any that an order of spins or orbitals brings, so the crystal may be unstable against one.", "The hull is built from a list of measured and predicted phases of these elements, in the same method. Most of those were relaxed by a learned potential and then loosely by DFT, which in a few left the potential's cell as it was.", "In our tests the cohesive energies of 22 transition metals missed by 0.4 eV per atom on average, and a compound carries its elements' errors in proportion.", "The states at the Fermi level are averaged over about 0.1 eV.", "The formation energy is relative to ω-Ti (lower in r²SCAN than its usual form) and fcc Pd (ferromagnetic in r²SCAN, unlike the real metal; the moments lower that metal by about 10 meV per Pd atom).", "Our list of phases has no other structure of this formula, so none was compared."], "values": {"formation_energy_eV_per_atom": -0.482, "energy_above_hull_meV_per_atom": 76, "cohesive_energy_eV_per_atom": 4.7, "band_gap_eV": 0.0, "states_at_fermi_level_per_eV_per_atom": 1.0, "unenhanced_sommerfeld_coefficient_mJ_per_K2_per_mol_of_atoms": 2.37, "density_g_per_cm3": 10.55, "volume_Å3_per_atom": 14.9, "magnetic_order": "none", "dimensions_of_bonding": 3, "is_polar": false, "nearest_neighbours_Å": {"Ti–Pd": 2.74}, "neighbours": {"Ti": "12 Pd (8 at 2.74 and 4 at 2.80 Å) [cuboctahedron]", "Pd": "3 Ti (2 at 2.74 and 1 at 2.80 Å) and 9 Pd (4 at 2.75, 4 at 2.77 and 1 at 2.81 Å) [cuboctahedron]"}, "shortest_distances_of_other_pairs_Å": {"Ti–Ti": 3.85}, "lowest_mixture_of_other_formulas": [{"formula": "TiPd5", "space_group": "Cmmm", "share_of_atoms": 0.6, "formation_energy_eV_per_atom": -0.491, "structure_is_by_analogy": true}, {"formula": "TiPd3", "space_group": "P6_3/mmc", "share_of_atoms": 0.4, "formation_energy_eV_per_atom": -0.658, "structure_is_from": "the Materials Project"}], "energy_above_that_mixture_meV_per_atom": 76}, "structure": {"cell": {"a": 6.222, "c": 3.85}, "sites": [["Ti", "2a", 0, 0, 0], ["Pd", "8h", 0.2032, 0.401, 0]], "relaxed_in": "r²SCAN", "before_relaxation": {"source": "a calculated one from the Alexandria database", "space_group": "I4/m", "cell": {"a": 6.27, "c": 3.896}, "sites": [["Ti", "2a", 0, 0, 0], ["Pd", "8h", 0.203, 0.4008, 0]]}}, "notes_on_the_results": {"notes": ["No lower state came from starting with parallel or opposed spins."]}, "run_times": {"relaxation_and_ground_state": ["The learned potential PET-MAD, first guess at the structure, which DFT may not use (5 atoms): 11 s on 4 vCPUs (Intel Xeon).", "r²SCAN single point, 13 runs: from 8 s (5 atoms, 160 k-points, spin-polarised) to 85 s (10 atoms, 324 k-points, spin-polarised, light settings) on 4 vCPUs, summing to 4.4 min.", "r²SCAN single point, 3 runs (10 atoms, 250 k-points, spin-polarised, light settings): 6 to 10 s each on 16 vCPUs (AMD EPYC), summing to 22 s.", "r²SCAN relaxation (5 atoms, 500 k-points, 6 steps): 8 s on 4 vCPUs (Intel Xeon 6975P-C).", "r²SCAN single point with band energies (5 atoms, 640 k-points, bands at 411 k-points): 34 s on 4 vCPUs (Intel Xeon Platinum 8175M).", "Together these used 27 vCPU-minutes."]}}